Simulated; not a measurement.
{"formula": "CaYCuSe2S", "space_group": "Cmcm", "property": "infrared spectrum", "method": {"name": "r²SCAN, from the harmonic vibrations at Γ and the Born charges", "program": "dft", "known_error": "In our tests of r²SCAN on 200 measured infrared and Raman lines of 41 crystals, half of the frequencies were within 1.6% and nine in ten within 7%, soft ones worst, but no intensity was compared with a measurement."}, "notes": ["By symmetry, the optical modes are 5Ag + 4B1g + B2g + 5B3g, seen in Raman spectra alone; 6B1u + 6B2u + 4B3u, seen in infrared spectra alone; and 2Au, seen in neither.", "Only a few kinds of bond are examined in naming a mode's motion, so it may also stretch others.", "The lines are at their harmonic, transverse frequencies. Stability away from Γ wasn't calculated. Intensities are areas, averaged over directions and for a mole of the formula as it's written. A relative one has the largest as 100, and is null where symmetry forbids the line. Brackets give the direction of the field that is absorbed. Only the main shares of the kinetic energy are given.", "The remaining notes are on the crystal's structure and ground state.", "r²SCAN puts Cu's and Ag's filled d levels too high, so such a compound's gap is typically 0.6 to 1.1 eV too narrow, and can close."], "values": {"infrared_active_lines": 16, "strongest_line_cm-1": 166, "its_intensity_km_per_mol": 465, "total_intensity_km_per_mol": 2048, "highest_polar_longitudinal_frequency_cm-1": 289, "lines": [{"frequency_cm-1": 64, "symmetry": "B1u (∥ c)", "relative_intensity": 4, "raman_active": false, "kinetic_energy": "Se 39%, Y 31%, Ca 24%"}, {"frequency_cm-1": 66, "symmetry": "Au", "relative_intensity": null, "raman_active": false, "kinetic_energy": "Se 62%, Y 38%"}, {"frequency_cm-1": 77, "symmetry": "B1g", "relative_intensity": null, "raman_active": true, "kinetic_energy": "Cu 80%"}, {"frequency_cm-1": 81, "symmetry": "B3g", "relative_intensity": null, "raman_active": true, "kinetic_energy": "Se 55%, Ca 28%, Cu 17%"}, {"frequency_cm-1": 82, "symmetry": "Ag", "relative_intensity": null, "raman_active": true, "kinetic_energy": "Cu 57%, Se 27%"}, {"frequency_cm-1": 85, "symmetry": "B3u (∥ a)", "relative_intensity": 0, "raman_active": false, "kinetic_energy": "Cu 73%, Se 16%"}, {"frequency_cm-1": 100, "symmetry": "B2u (∥ b)", "relative_intensity": 5, "raman_active": false, "kinetic_energy": "Cu 42%, Se 37%, Y 17%"}, {"frequency_cm-1": 109, "symmetry": "B1u (∥ c)", "relative_intensity": 32, "raman_active": false, "kinetic_energy": "Y 42%, Cu 20%, Se 19%"}, {"frequency_cm-1": 110, "symmetry": "B3g", "relative_intensity": null, "raman_active": true, "kinetic_energy": "Cu 51%, Ca 33%, Se 16%"}, {"frequency_cm-1": 111, "symmetry": "B1g", "relative_intensity": null, "raman_active": true, "kinetic_energy": "Ca 49%, Se 39%"}, {"frequency_cm-1": 117, "symmetry": "B1u (∥ c)", "relative_intensity": 14, "raman_active": false, "kinetic_energy": "Ca 51%, Se 26%, Y 18%"}, {"frequency_cm-1": 131, "symmetry": "B3u (∥ a)", "relative_intensity": 1, "raman_active": false, "kinetic_energy": "Ca 71%, Y 25%"}, {"frequency_cm-1": 134, "symmetry": "B2g", "relative_intensity": null, "raman_active": true, "kinetic_energy": "Se 100%"}, {"frequency_cm-1": 141, "symmetry": "Ag", "relative_intensity": null, "raman_active": true, "kinetic_energy": "Ca 68%, Se 27%"}, {"frequency_cm-1": 145, "symmetry": "B2u (∥ b)", "relative_intensity": 20, "raman_active": false, "kinetic_energy": "Y 51%, Se 24%, Ca 19%"}, {"frequency_cm-1": 153, "symmetry": "B1g", "relative_intensity": null, "raman_active": true, "kinetic_energy": "Se 59%, Ca 39%"}, {"frequency_cm-1": 155, "symmetry": "B2u (∥ b)", "relative_intensity": 42, "raman_active": false, "kinetic_energy": "Ca 42%, Se 32%, Cu 16%"}, {"frequency_cm-1": 158, "symmetry": "B1u (∥ c)", "relative_intensity": 38, "raman_active": false, "kinetic_energy": "Cu 46%, Se 37%, Y 15%", "motion": "stretches Cu–Se"}, {"frequency_cm-1": 158, "symmetry": "Au", "relative_intensity": null, "raman_active": false, "kinetic_energy": "Y 62%, Se 38%"}, {"frequency_cm-1": 165, "symmetry": "B3g", "relative_intensity": null, "raman_active": true, "kinetic_energy": "Se 59%, Ca 33%"}, {"frequency_cm-1": 166, "symmetry": "B3u (∥ a)", "relative_intensity": 100, "raman_active": false, "kinetic_energy": "Y 43%, Se 42%"}, {"frequency_cm-1": 175, "symmetry": "Ag", "relative_intensity": null, "raman_active": true, "kinetic_energy": "Se 75%, Ca 18%"}, {"frequency_cm-1": 190, "symmetry": "Ag", "relative_intensity": null, "raman_active": true, "kinetic_energy": "Se 64%, Cu 33%", "motion": "stretches Cu–Se"}, {"frequency_cm-1": 192, "symmetry": "B3g", "relative_intensity": null, "raman_active": true, "kinetic_energy": "Se 67%, Cu 29%", "motion": "stretches Cu–Se"}, {"frequency_cm-1": 204, "symmetry": "B1u (∥ c)", "relative_intensity": 6, "raman_active": false, "kinetic_energy": "Y 56%, Se 34%"}, {"frequency_cm-1": 204, "symmetry": "B2u (∥ b)", "relative_intensity": 10, "raman_active": false, "kinetic_energy": "Se 34%, Y 30%, Ca 19%"}, {"frequency_cm-1": 220, "symmetry": "B2u (∥ b)", "relative_intensity": 23, "raman_active": false, "kinetic_energy": "Y 61%, Se 28%"}, {"frequency_cm-1": 228, "symmetry": "B1g", "relative_intensity": null, "raman_active": true, "kinetic_energy": "S 87%", "motion": "stretches Cu–S"}, {"frequency_cm-1": 229, "symmetry": "B3u (∥ a)", "relative_intensity": 49, "raman_active": false, "kinetic_energy": "S 86%", "motion": "stretches Cu–S"}, {"frequency_cm-1": 237, "symmetry": "B1u (∥ c)", "relative_intensity": 69, "raman_active": false, "kinetic_energy": "S 81%"}, {"frequency_cm-1": 249, "symmetry": "B2u (∥ b)", "relative_intensity": 27, "raman_active": false, "kinetic_energy": "S 85%"}, {"frequency_cm-1": 250, "symmetry": "Ag", "relative_intensity": null, "raman_active": true, "kinetic_energy": "S 87%"}, {"frequency_cm-1": 273, "symmetry": "B3g", "relative_intensity": null, "raman_active": true, "kinetic_energy": "S 94%"}]}, "structure": {"cell": {"a": 3.955, "b": 12.994, "c": 10.314}, "sites": [["Ca", "4c", 0, 0.2578, 0.25], ["Y", "4a", 0, 0, 0], ["Cu", "4c", 0, 0.5211, 0.25], ["Se", "8f", 0, 0.3546, 0.5721], ["S", "4c", 0, 0.92, 0.25]], "relaxed_in": "r²SCAN", "starting_structure": "a calculated one from the Open Quantum Materials Database"}, "ground_state": {"method": "r²SCAN", "program": "dft", "energy_above_hull_meV_per_atom": 1, "magnetic_order": "none"}, "notes_on_the_results": {"notes": ["The Born charges, as means over directions and each element's atoms, are 2.88 for Ca, 3.73 for Y, 0.38 for Cu, −2.30 for Se and −2.40 for S. A line's dipole needn't follow from the mean Born charges, since their principal values run from 2.45 to 4.42 for Y, from −2.63 to −1.73 for Se and from −2.98 to −2.05 for S."]}, "run_times": {"this_property": ["r²SCAN DFPT Γ-point phonons, permittivity and Born charges with their ground state (12 atoms, 81 k-points, further k-points of its own for the field's response): 71 s on 16 vCPUs (AMD EPYC)."]}}